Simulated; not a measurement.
{"formula": "MnSb4Se7", "space_group": "Cm", "property": "effective masses", "method": {"name": "r²SCAN+rVV10 without spin–orbit coupling or phonons, as the bare bands' conductivity masses, averaged over each edge's carriers at 300 K", "program": "The DFT code and BoltzTraP2 26.3.1", "known_error": "We have no test on magnets, whose masses depend strongly on the functional."}, "notes": ["The layers lie in the ab plane.", "A carrier's mass is the harmonic mean over directions.", "The distance to the next band is the least at one k-point, among the states within 0.1 eV of the edge.", "Spin–orbit coupling on its heavy atoms can change the masses markedly.", "The moments are held in their order, which a real crystal may have lost at 300 K. Another order, even of nearly the same energy, can halve or double a heavy mass.", "The remaining notes are on the crystal's structure and ground state.", "A non-collinear magnetic order, of which none was calculated, may be lower.", "Without a U, the gap in r²SCAN+rVV10 of a compound with moments on an open d shell can be several times too narrow.", "With spin–orbit coupling a gap in r²SCAN+rVV10 is usually too narrow, so it needn't be nearer the real one than the gap without.", "r²SCAN+rVV10 can choose the wrong magnetic order, or give one to a crystal that really has none."], "caution": "The crystal's structure or ground state is in some doubt; see the notes after the results.", "structure": {"cell": {"a": 13.279, "b": 4.002, "c": 12.517, "beta": 103.85}, "sites": [["Mn", "2a", 0, 0, 0], ["Sb", "2a", 0.1147, 0, 0.4419], ["Sb", "2a", 0.2627, 0, 0.8632], ["Sb", "2a", 0.4195, 0, 0.5733], ["Sb", "2a", 0.7468, 0, 0.1614], ["Se", "2a", 0.0771, 0, 0.6413], ["Se", "2a", 0.1196, 0, 0.1985], ["Se", "2a", 0.3836, 0, 0.0632], ["Se", "2a", 0.4634, 0, 0.3776], ["Se", "2a", 0.6294, 0, 0.9592], ["Se", "2a", 0.7768, 0, 0.4673], ["Se", "2a", 0.8795, 0, 0.803]], "relaxed_in": "r²SCAN+rVV10", "starting_structure": "a calculated one from the Alexandria database"}, "values": {"electron_mass_mₑ": 0.22, "electron_masses_by_direction_mₑ": {"along b": 0.13, "along a": 0.17, "normal to the ab plane": 14}, "electron_mass_within_layers_mₑ": 0.15, "electron_density_of_states_mass_mₑ": 0.57, "effective_density_of_conduction_states_at_300_K_per_cm3": 1.1e+19, "distance_to_the_next_conduction_band_of_its_spin_eV": 0.11, "hole_mass_mₑ": 0.41, "hole_masses_by_direction_mₑ": {"along b": 0.26, "at 4° from a": 0.32, "at 4° from the normal to the ab plane": 3.7}, "hole_mass_within_layers_mₑ": 0.29, "hole_density_of_states_mass_mₑ": 0.58, "effective_density_of_valence_states_at_300_K_per_cm3": 1.1e+19, "distance_to_the_next_valence_band_of_its_spin_eV": 0.17}, "ground_state": {"method": "r²SCAN+rVV10", "program": "dft", "energy_above_hull_meV_per_atom": 21, "magnetic_order": "antiferromagnetic"}, "notes_on_the_results": {"notes": ["The magnetic cell is twice as large as the crystal's primitive cell. That folds the bands, so the next band can be the same one, brought from another wavevector.", "The remaining notes are on the crystal's structure and ground state.", "The ground state's band edges weren't searched for again with spin–orbit coupling, so its gap with that may be too wide."]}, "run_times": {"this_property": ["r²SCAN+rVV10 single point with band energies, 7 runs (24 atoms, 60 k-points, spin-polarised): from 27 s (bands at 1 k-point) to 7.9 min (bands at 320 k-points) on 16 vCPUs (AMD EPYC), summing to 34 min.", "BoltzTraP2, band interpolation and Boltzmann transport (24 atoms, 14 bands, 743 irreducible k-points): 25 s on 4 vCPUs (AMD EPYC).", "Together these used 9.1 vCPU-hours."]}}